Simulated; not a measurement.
{"material": "amorphous Zr₉₁Y₉ oxide", "nominal_atomic_percent": {"O": 66.16, "Y": 3.05, "Zr": 30.8}, "how_its_cells_were_made": "The learned potential PET-MAD-S 1.6 cooled 6 melts of about 100 atoms (starting temperature 3700 to 4200 K) at 80 to 92 K/ps, with its pressure corrected to DFT's, to 45% of their starting temperature, and then to 300 K in a few ps. VASP, in r²SCAN+rVV10 without spin, then relaxed each glass's atoms and volume at 0 K. Springs kept the hot anions from pairing. So fast a quench leaves more disorder than a real glass has, and the composition may really crystallise or unmix.", "cell": "Number 3 of 6. One cell's values scatter about the glass's.", "atoms_in_the_cell": {"O": 66, "Y": 4, "Zr": 30}, "structure": {"method": "A learned potential's quench, last relaxed in r²SCAN+rVV10 by our DFT code.", "cubic_cell_side_angstrom": 10.676, "positions_angstrom": {"O": [[0.76, 4.91, 10.37], [6.73, 8.99, 9.2], [10.4, 3.76, 3.7], [9.92, 8.88, 1.17], [10.13, 2.36, 0.41], [1.32, 3.33, 8.55], [5.5, 10.16, 4.68], [1.17, 0.65, 1.27], [9.45, 8.87, 9.37], [4.15, 10.65, 8.08], [1.62, 10.4, 9.04], [2.8, 10.19, 4.53], [7.61, 9.9, 2.7], [5.92, 9.13, 0.91], [7.99, 2.92, 9.45], [7.87, 4.97, 5.06], [4.19, 8.61, 9.57], [9.51, 3.59, 7.17], [8.24, 0.37, 0.07], [7.51, 3.1, 3.14], [1.18, 7.33, 8.57], [8.28, 9.04, 5.29], [1.54, 5.29, 6.9], [0.9, 7.21, 4.52], [7.46, 1.36, 5.4], [10.54, 9.13, 6.8], [1.84, 8.42, 1.97], [5.87, 7.37, 4.35], [3.66, 10.13, 0.74], [0.21, 6.12, 1.85], [3.65, 6.14, 2.2], [3.4, 4.26, 10.67], [2.47, 6.74, 10.65], [2.33, 8.68, 6.4], [4.21, 8.8, 2.87], [1.38, 1.39, 3.86], [9.26, 5.45, 9.03], [8.91, 6.88, 3.4], [2.04, 1.41, 6.33], [3.95, 3.76, 7.99], [6.48, 5.28, 8.87], [5.36, 6.7, 10.67], [6.93, 3.39, 7.08], [3.54, 6.55, 4.94], [3.93, 1.11, 2.71], [4.84, 3.45, 3.29], [3.79, 6.44, 7.97], [4.91, 1.83, 5.77], [2.6, 3.71, 5.06], [6.04, 3.57, 0.38], [6.01, 1.2, 1.23], [5.32, 4.75, 5.44], [8.61, 4.29, 1.1], [9.23, 1.35, 2.6], [10.62, 9.81, 3.89], [10.02, 1.46, 8.59], [6.65, 5.63, 2.39], [8.2, 7.05, 0.27], [7.16, 7.11, 7.17], [10.03, 1.09, 5.7], [4.28, 1.82, 10.04], [5.09, 8.71, 6.8], [7.78, 10.45, 7.3], [9.39, 6.72, 6.51], [6.27, 1.29, 8.43], [2.23, 3.31, 2.01]], "Y": [[0.53, 3.12, 5.82], [10.47, 0.11, 10.29], [2.67, 1.65, 8.43], [10.38, 6.97, 10.34]], "Zr": [[7.93, 2.2, 1.03], [6.51, 3.13, 4.92], [4.31, 2.75, 1.29], [2.43, 5.14, 9.1], [8.76, 0.14, 4.22], [2.39, 10.29, 2.43], [5.63, 10.3, 2.6], [3.53, 5.05, 6.29], [6.98, 5.5, 0.38], [8.77, 4.8, 3.08], [5.76, 0.05, 6.66], [7.95, 9.07, 0.49], [3.33, 1.94, 4.53], [5.19, 10.52, 9.98], [8.34, 1.74, 7.57], [8.64, 8.72, 7.55], [5.76, 3.21, 8.95], [0.69, 7.12, 6.45], [2.0, 5.26, 1.42], [3.91, 7.91, 0.93], [5.6, 7.31, 8.61], [0.39, 2.26, 2.31], [7.72, 7.2, 4.97], [0.97, 10.42, 5.6], [10.13, 3.54, 9.4], [8.1, 5.14, 7.41], [2.57, 8.82, 8.39], [4.08, 8.53, 5.02], [0.03, 7.92, 2.88], [5.01, 5.64, 3.57]]}}, "density": {"method": "The volume that VASP's r²SCAN+rVV10 gave after the learned potential's quench.", "known_error": "It was 4% from the measured density (root mean square) in 45 oxide glasses and dense films.", "g_per_cm3": 5.66}, "thermal_conductivity": {"method": "Calculated by the harmonic theory of Allen and Feldman, in r²SCAN+rVV10 without spin, by our plane-wave PAW DFT code. That relaxed the cell's atoms again at its volume, to 0.003 eV/Å, and found its force constants by perturbation theory, at 500 eV and Γ. They were interpolated to 4×4×4 wavevectors, with the long-ranged forces of the Born charges. A mode's diffusivity sums its couplings to the others by the heat flux, and we gave that sum's delta function a Gaussian's standard deviation of 1.1 meV, which is four spacings of the lower half of the modes. The modes have Bose–Einstein statistics, and the structure is frozen at every temperature. Anharmonicity, the long free paths of sound waves, any electrons' heat and a film's interfaces are left out.", "known_error": "It usually reads low, and it failed its check on films. For about 55 bulk oxide glasses at room temperature, it gave a median 0.8 of the measured value, and 0.65 to 1.1 for eight in ten. About a quarter of those were measured as diffusivities, which we multiplied by our own heat capacities. For 19 oxide and nitride films the median was 0.8 too, but that range was 0.5 to 1.6, and it predicted the changes between one laboratory's films no better than assuming none. In–Zn and In–Ga–Zn oxides read 0.45 to 0.75, and no oxide of Hf or Zr could be checked. Other temperatures are nearly unchecked, and the cold values can be much lower still, as Si₃N₄'s was at 100 K.", "at_300_k_w_per_m_k": 1.1, "along_x_y_and_z_at_300_k_w_per_m_k": [1.12, 1.16, 1.03], "by_temperature_w_per_m_k": {"100 K": 0.523, "150 K": 0.755, "200 K": 0.917, "250 K": 1.03, "300 K": 1.1, "400 K": 1.2, "500 K": 1.25, "600 K": 1.28}}, "dielectric_response": {"method": "Perturbation theory in r²SCAN+rVV10 by our DFT code, on a shifted 2×2×2 mesh, with the ions' part from the harmonic modes at Γ. One soft mode can dominate that part in a cell.", "known_error": "These weren't themselves checked against measurements. In 356 oxide cells both constants were a median 2% above those of a method in VASP, whose static constant erred by about 25% against measured oxides. That one was 1.6 to 1.8 times too high for five of nine films with much La or Zr, and only 0.4 to 0.6 of the four highest measured constants, those of Nb₂O₅, SrTa₂O₆, LaLuO₃ and a bismuth borate.", "electronic_dielectric_constant": 4.82, "static_dielectric_constant": 26.7, "mean_born_charges_e": {"O": -2.62, "Y": 4.07, "Zr": 5.22}}, "run_times": ["r²SCAN+rVV10 relaxation, perturbation theory with a field and Allen–Feldman sums in our DFT code (100 atoms): 571 s on 16 vCPUs (AMD EPYC)."]}